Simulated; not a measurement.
{"formula": "Sc2S3", "space_group": "C2/m", "property": "point defect", "of": {"defect": "Zn on Sc's site", "site": ["Sc", "4g", 0, 0.3328, 0]}, "method": {"name": "HSE06 supercell at one k-point, with the atoms held where r²SCAN left them after a search in PBEsol, and corrected for its size", "program": "VASP 6.6.1, with our DFT code for the band gap and the permittivities, and pydefect 0.10.1 for the correction"}, "notes": ["Charges from +1 to −1 were calculated, in a supercell of 50 atoms whose images lie 10.4 Å apart. There, at one mean-value k-point, away from Γ, VASP relaxed twelve defect structures with PBEsol, and then, with r²SCAN, the best at each charge that the defect held. A relaxation stops, often at its first step in the second functional, once it is predicted to gain under 4 meV more in the first or 8 meV in the second, and that gain is counted. One that runs out of steps may have up to 50 meV left. The size correction (after Kumagai and Oba) uses a static permittivity of 20 to 22 by axis. Of three sites it is on the one that is lowest at a charge of −1, by 0.08 and 0.12 eV in PBEsol. Its other charges were started only there, and on another site its levels may differ.", "This Zn has no valence electron left to give once the defect's charge is −1, so at +1 the further holes are on the host's atoms. Only the nearest neighbours are listed, so longer bonds may be left out.", "The remaining notes are on the crystal's structure and ground state.", "The gap in r²SCAN is typically 20 to 30% too narrow, by our tests."], "caution": "Some of these results are doubtful; see the notes after them.", "structure": {"cell": {"a": 6.404, "b": 11.076, "c": 6.37, "beta": 109.55}, "sites": [["Sc", "2a", 0, 0, 0], ["Sc", "2d", 0, 0.5, 0.5], ["Sc", "4g", 0, 0.3328, 0], ["S", "4i", 0.2622, 0, 0.7556], ["S", "8j", 0.2487, 0.338, 0.7595]], "relaxed_in": "r²SCAN", "starting_structure": "a calculated one from the Materials Project"}, "values": {"host_band_gap_eV": 1.92, "stable_charges": [1, -1], "transition_levels": [{"charges": "+1/-1", "above_valence_band_eV": 0.41, "below_conduction_band_eV": 1.51}]}, "ground_state": {"method": "r²SCAN", "program": "our DFT code", "energy_above_hull_meV_per_atom": 0, "magnetic_order": "none"}, "notes_on_the_results": {"notes": ["VASP then ran HSE06 on four of the defect's structures and on the perfect cell, with the atoms held. Those are the states that were stable in r²SCAN or might become so, and the hybrid hasn't tested any other charge. The valence-band top is the perfect cell's highest level, moved by r²SCAN's step from its k-point to the true top, and the gap of 1.9 eV is HSE06's by our DFT code.", "As the Fermi level rises through the gap, the defect's charge goes from +1 to −1. (+1/−1) lies 0.41 eV above the valence-band top and 1.51 eV below the conduction-band bottom. It takes more than one electron at once (negative U), and there the charge 0 lies 0.28 eV higher.", "Counting from the valence-band top, the study from r²SCAN's energies, in the same gap, has (+1/−1) at 0.29 eV.", "At a charge of −1, it has 4 S at 2.39 Å, where Sc had 6 S at 2.55 to 2.62 Å (of which 2 S are now 3.09 Å away), and lies 0.5 Å off the site. At a charge of +1, it has 4 S at 2.25 to 2.40 Å, where Sc had 6 S at 2.55 to 2.62 Å (of which 2 S are now 3.11 to 3.71 Å away), and lies 1.1 Å off the site, and one S atom has moved 1.1 Å towards the defect's site, and two S have formed a bond of 2.11 Å.", "Another form of this crystal is 4 meV per atom lower, so this one may be unstable to a distortion that this supercell can't hold."], "on_the_method": {"known_error": "Only two deep acceptors' levels were checked, which were 0.06 and 0.13 eV deeper than measured."}}, "run_times": {"this_property": ["Our DFT code, r²SCAN single point (10 atoms, 36 k-points): 8 s on 4 vCPUs (AMD EPYC).", "Our DFT code, HSE06 single point with band energies (10 atoms, 80 k-points, bands at 2 k-points): 86 s on 16 vCPUs (AMD EPYC).", "Our DFT code, r²SCAN single point with band energies (10 atoms, 100 k-points, bands at 4 k-points): 8 s on 4 vCPUs (AMD EPYC).", "Our DFT code, r²SCAN DFPT Γ-point phonons, permittivity and Born charges with their ground state (10 atoms, 80 k-points, further k-points of its own for the field's response): 44 s on 16 vCPUs (AMD EPYC).", "pydefect, finite-size charge corrections, 21 runs: 2 to 3 s each on 4 vCPUs (AMD EPYC), summing to 48 s.", "Its runs, timed or not, include those on the perfect crystal, and the semilocal search for the defect's structures."]}}